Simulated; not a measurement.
{"material": "amorphous SiO₂/largely crystalline HfO₂ with an oxide layer of 50% Ge and 50% La", "family": "dipole layers between amorphous silica and largely crystalline hafnia", "design": {"dopant": "Ge", "codopant": "La", "share": 50}, "added_cations_1e14_per_cm2": {"Ge": 3.63, "La": 3.63}, "method": "Learned potentials made this structure. NEP89 quenched the two films, and PET-MAD relaxed them, and then, with every mass set to 25 u, melted the middle of the stack at 5000 K, held it at 3200 K for 4.5 ps, cooled it to 1400 K in 9 ps and then to 100 K, and relaxed it. r²SCAN at 500 eV (PAW, Γ point, dipole correction) then relaxed it for up to 12 steps, towards 0.12 eV/Å. Atoms tagged 0 stayed where the potentials put them, and those tagged 2 moved as one body. The undoped stacks' and crystalline oxides' values were calculated beforehand in the DFT code, with the same PAW files. A threshold shift is the vacuum step of a blank, which is the same stack with a layer of HfO₂, less this stack's.", "check_against_measurements": "This method missed its check: for six elements, differences between mean shifts were 0.32 V off, where 0.25 was allowed and predicting no change gives 0.44. That supports a large change's direction, and not its size. The other quantities are unchecked. No measured shift was compared for Ge.", "limits": "There is no silicon channel, gate metal or fixed charge, and the layer was put at the interface by hand. The potentials have no explicit long-range electrostatics. PET-MAD's energies favour large dipoles more than r²SCAN's do, so it probably exaggerates differences between layers. The slab's free faces can set its gap. The melt's height is fixed by an assumed volume for each oxide, which the added thickness mostly repeats.", "note": "This is one small glass. Its step scatters from glass to glass by 0.6 to 1.2 V, depending on the layer, so only the mean of many is a prediction. A state's shares are as the DFT code divides it among the atoms, and another division would give other shares.", "zero_of_the_shifts": "The blank only adds HfO₂ to HfO₂, which should shift nothing, yet its vacuum step lies 0.26 ± 0.05 V from that of the stack with no layer, for an unknown cause. So the zero of these shifts is unsure by about that much, and those from the blank were mostly more negative than the measured ones.", "threshold_shift_of_all_cells_V": {"mean": -0.325, "standard_error": 0.071, "cells": 128, "mean_from_the_stack_with_no_layer": -0.06}, "r2SCAN": {"vacuum_step_hafnia_less_silica_eV": 0.378, "slab_gap_eV": 2.927, "highest_filled_state_shares": {"O": 0.95, "Si": 0.0, "Hf": 0.05, "Ge": 0.0, "La": 0.0}, "lowest_empty_state_shares": {"O": 0.6, "Si": 0.05, "Hf": 0.01, "Ge": 0.25, "La": 0.08}, "threshold_shift_V": -1.354, "largest_force_left_eV_per_angstrom": 0.105, "dopants": {"Ge": {"effective_coordination_number": 4.15, "oxygen_bond_angstrom": 1.783, "share_of_its_oxygens_on_Si": 0.21, "share_of_its_oxygens_on_Hf": 0.5}, "La": {"effective_coordination_number": 4.08, "oxygen_bond_angstrom": 2.351, "share_of_its_oxygens_on_Si": 0.54, "share_of_its_oxygens_on_Hf": 0.31}}, "Si_O_Si_bridges": 44, "oxygens_on_one_Si": 8, "O_O_bonds": 0}, "structure_from_the_learned_potentials": {"cell_angstrom": [10.5, 10.5, 29.0], "elements": "O O O O O O Si O Si Si Si O O O O O Si Si Si O O O O O O Si Si Si O O O Si O O O O Si O O O O Si O O O O Si Si O O Si Si O O Si O O O O O Si Si Si Si O O O Si O O O Si O O Hf O O Hf O Hf O O O Hf O Hf O O O O Hf O Hf Hf Hf Hf O O O O O O Hf O O O Hf O Hf O O O O Hf O O Hf Hf O O O Hf O O Hf O Hf O O O Hf Hf O O O Hf Hf O O O O Hf O O O Ge O O O O La O O O La O La O La Ge O Ge Ge O O O", "tags": "1011100110110100010100100110001000010111100100001000111100111110010101012111221222212211122121112112112221111211222212122112211221112212211122211111111111111111111111", "positions_angstrom": [[8.023, 2.658, 9.656], [5.072, 6.774, 6.324], [5.56, 5.98, 9.724], [7.101, 4.117, 11.491], [1.738, 8.77, 11.664], [7.881, 7.636, 5.987], [1.552, 8.604, 6.329], [5.786, 8.581, 10.484], [3.996, 5.632, 9.642], [4.148, 9.952, 6.162], [8.264, 0.029, 11.55], [1.649, 6.565, 12.61], [2.979, 3.093, 6.231], [5.788, 1.879, 10.72], [3.766, 5.393, 8.054], [9.77, 1.144, 8.419], [4.413, 2.364, 6.463], [5.709, 9.088, 12.032], [8.202, 1.289, 8.822], [4.226, 4.944, 12.753], [1.189, 4.68, 7.813], [5.832, 3.13, 6.155], [1.437, 0.878, 12.319], [2.469, 7.542, 7.194], [9.342, 5.638, 5.266], [1.797, 7.154, 11.116], [4.473, 1.218, 11.386], [9.357, 4.074, 5.712], [6.7, 7.83, 8.178], [0.802, 9.751, 7.193], [0.857, 6.75, 9.841], [0.252, 5.694, 8.674], [4.373, 0.968, 5.614], [9.897, 6.681, 7.674], [2.63, 5.498, 5.731], [7.65, 6.723, 10.812], [3.447, 0.871, 8.616], [8.094, 1.646, 11.999], [0.67, 10.125, 9.899], [6.773, 5.791, 13.286], [9.247, 5.18, 12.489], [7.42, 2.819, 6.435], [1.883, 1.278, 8.432], [1.737, 3.918, 12.238], [0.444, 3.66, 5.624], [4.423, 2.023, 8.051], [1.805, 4.212, 6.356], [0.62, 0.262, 8.432], [7.242, 9.593, 12.34], [3.784, 10.035, 7.754], [9.432, 7.019, 6.133], [6.34, 7.835, 6.601], [4.828, 10.46, 12.301], [9.936, 4.679, 9.613], [6.48, 7.304, 9.75], [3.263, 6.846, 10.447], [8.34, 2.939, 5.026], [7.462, 1.465, 7.368], [5.018, 8.048, 12.983], [3.599, 0.628, 10.186], [5.372, 5.202, 13.885], [7.748, 5.555, 11.993], [3.313, 3.909, 11.927], [3.541, 6.37, 6.779], [8.438, 3.956, 7.11], [7.949, 0.084, 9.919], [2.795, 9.296, 5.457], [7.151, 2.618, 11.022], [5.598, 9.187, 6.037], [9.742, 10.039, 11.975], [0.24, 7.899, 5.59], [0.811, 10.093, 11.498], [7.717, 3.007, 21.955], [0.767, 3.022, 18.342], [2.129, 6.509, 19.81], [1.065, 4.776, 20.085], [7.716, 10.008, 21.956], [3.878, 1.253, 22.453], [4.765, 1.576, 16.366], [1.213, 6.502, 23.548], [7.76, 1.255, 23.913], [10.245, 6.504, 22.154], [10.244, 3.004, 22.156], [7.443, 3.006, 19.836], [2.507, 4.753, 23.924], [1.213, 3.002, 23.548], [0.735, 6.42, 18.24], [1.067, 8.366, 19.773], [8.848, 1.328, 20.315], [7.76, 4.754, 23.911], [6.467, 3.002, 23.542], [3.602, 8.202, 20.184], [9.13, 4.753, 22.44], [2.163, 2.995, 19.89], [4.852, 4.651, 18.742], [7.492, 9.979, 19.809], [0.067, 1.252, 23.968], [3.603, 2.92, 18.539], [8.847, 8.167, 20.281], [5.321, 1.252, 23.974], [5.866, 6.459, 18.334], [4.032, 8.024, 16.536], [1.213, 10.002, 23.548], [0.066, 4.754, 23.97], [2.467, 6.506, 21.966], [6.326, 4.722, 20.174], [10.115, 4.752, 18.523], [8.875, 4.695, 20.208], [4.892, 1.257, 18.509], [10.243, 10.002, 22.157], [9.039, 9.985, 18.492], [3.634, 1.199, 20.33], [4.991, 10.002, 22.161], [6.467, 6.501, 23.542], [2.508, 1.256, 23.925], [5.32, 8.251, 23.973], [4.892, 8.373, 18.496], [9.13, 1.253, 22.441], [1.148, 0.033, 17.965], [2.465, 3.007, 21.965], [7.718, 6.506, 21.955], [7.379, 6.509, 19.829], [4.766, 6.28, 14.903], [2.508, 8.255, 23.922], [3.88, 8.252, 22.451], [8.75, 2.917, 18.224], [9.987, 8.077, 18.469], [5.32, 4.752, 23.973], [7.759, 8.254, 23.91], [6.151, 9.97, 18.187], [2.293, 10.062, 19.812], [10.122, 1.322, 18.703], [0.066, 8.251, 23.97], [4.991, 3.002, 22.161], [10.454, 8.607, 16.446], [6.467, 10.001, 23.543], [9.131, 8.252, 22.44], [3.667, 10.076, 18.369], [6.35, 1.249, 19.979], [6.338, 8.278, 20.038], [4.992, 6.502, 22.159], [3.878, 4.752, 22.452], [2.465, 10.008, 21.966], [3.59, 4.798, 20.341], [1.064, 1.216, 20.158], [0.46, 10.244, 16.366], [3.585, 4.229, 10.352], [5.59, 3.705, 14.59], [9.796, 4.515, 16.253], [4.043, 4.481, 16.616], [0.642, 5.088, 14.315], [6.132, 3.094, 18.203], [9.836, 1.109, 16.438], [3.806, 2.386, 12.242], [8.478, 2.873, 15.944], [8.71, 6.484, 18.29], [3.131, 8.146, 14.138], [3.369, 6.21, 18.217], [10.264, 3.358, 11.242], [3.641, 6.272, 16.409], [1.507, 0.077, 14.919], [4.23, 3.008, 15.626], [1.413, 1.636, 14.029], [2.633, 2.789, 14.73], [10.479, 2.623, 13.987], [2.182, 6.339, 15.404]]}, "structure_after_r2SCAN": {"cell_angstrom": [10.5, 10.5, 29.0], "elements": "O O O O O O Si O Si Si Si O O O O O Si Si Si O O O O O O Si Si Si O O O Si O O O O Si O O O O Si O O O O Si Si O O Si Si O O Si O O O O O Si Si Si Si O O O Si O O O Si O O Hf O O Hf O Hf O O O Hf O Hf O O O O Hf O Hf Hf Hf Hf O O O O O O Hf O O O Hf O Hf O O O O Hf O O Hf Hf O O O Hf O O Hf O Hf O O O Hf Hf O O O Hf Hf O O O O Hf O O O Ge O O O O La O O O La O La O La Ge O Ge Ge O O O", "tags": "1011100110110100010100100110001000010111100100001000111100111110010101012111221222212211122121112112112221111211222212122112211221112212211122211111111111111111111111", "positions_angstrom": [[8.024, 2.65, 9.643], [5.072, 6.774, 6.324], [5.564, 5.981, 9.702], [7.042, 4.095, 11.412], [1.75, 8.763, 11.602], [7.881, 7.636, 5.987], [1.552, 8.604, 6.329], [5.778, 8.578, 10.466], [4.006, 5.614, 9.643], [4.148, 9.952, 6.162], [8.238, -0.008, 11.529], [1.536, 6.554, 12.537], [2.979, 3.093, 6.231], [5.776, 1.838, 10.658], [3.766, 5.393, 8.054], [9.77, 1.144, 8.419], [4.413, 2.364, 6.463], [5.69, 9.054, 12.032], [8.202, 1.289, 8.822], [4.186, 4.916, 12.725], [1.189, 4.68, 7.813], [5.832, 3.13, 6.155], [1.396, 0.893, 12.129], [2.469, 7.542, 7.194], [9.342, 5.638, 5.266], [1.769, 7.139, 11.077], [4.474, 1.188, 11.364], [9.357, 4.074, 5.712], [6.7, 7.83, 8.178], [0.802, 9.751, 7.193], [0.858, 6.779, 9.772], [0.252, 5.694, 8.674], [4.373, 0.968, 5.614], [9.897, 6.681, 7.674], [2.63, 5.498, 5.731], [7.654, 6.714, 10.786], [3.447, 0.871, 8.616], [8.041, 1.604, 11.979], [0.63, 10.03, 9.834], [6.763, 5.712, 13.221], [9.217, 5.109, 12.411], [7.42, 2.819, 6.435], [1.883, 1.278, 8.432], [1.717, 3.912, 12.098], [0.444, 3.66, 5.624], [4.423, 2.023, 8.051], [1.805, 4.212, 6.356], [0.62, 0.262, 8.432], [7.234, 9.546, 12.326], [3.784, 10.035, 7.754], [9.432, 7.019, 6.133], [6.34, 7.835, 6.601], [4.838, 10.445, 12.29], [9.928, 4.676, 9.585], [6.479, 7.301, 9.751], [3.246, 6.81, 10.434], [8.34, 2.939, 5.026], [7.462, 1.465, 7.368], [4.975, 8.003, 12.943], [3.598, 0.586, 10.17], [5.386, 5.075, 13.82], [7.731, 5.511, 11.932], [3.297, 3.88, 11.873], [3.541, 6.37, 6.779], [8.438, 3.956, 7.11], [7.943, 0.066, 9.891], [2.795, 9.296, 5.457], [7.125, 2.588, 10.994], [5.598, 9.187, 6.037], [9.724, 10.006, 11.924], [0.24, 7.899, 5.59], [0.787, 10.048, 11.428], [7.377, 2.737, 21.583], [0.454, 2.767, 17.962], [1.806, 6.259, 19.447], [0.74, 4.529, 19.702], [7.376, 9.738, 21.584], [3.538, 0.984, 22.08], [4.598, 1.289, 16.011], [0.872, 6.233, 23.175], [7.42, 0.986, 23.54], [9.904, 6.235, 21.782], [9.904, 2.734, 21.784], [7.132, 2.75, 19.48], [2.167, 4.483, 23.552], [0.873, 2.733, 23.176], [0.44, 6.17, 17.843], [0.75, 8.111, 19.391], [8.528, 1.062, 19.922], [7.42, 4.485, 23.538], [6.127, 2.732, 23.17], [3.271, 7.95, 19.847], [8.79, 4.484, 22.068], [1.847, 2.737, 19.514], [4.546, 4.387, 18.431], [7.207, 9.733, 19.446], [-0.274, 0.983, 23.596], [3.286, 2.656, 18.149], [8.541, 7.912, 19.892], [4.98, 0.982, 23.601], [5.56, 6.204, 17.978], [3.838, 7.884, 16.278], [0.873, 9.732, 23.176], [-0.274, 4.484, 23.598], [2.126, 6.236, 21.594], [6.009, 4.467, 19.838], [9.805, 4.507, 18.167], [8.543, 4.44, 19.831], [4.593, 0.999, 18.192], [9.903, 9.733, 21.785], [8.738, 9.726, 18.092], [3.297, 0.957, 19.96], [4.651, 9.733, 21.788], [6.127, 6.232, 23.169], [2.167, 0.986, 23.553], [4.98, 7.982, 23.601], [4.606, 8.157, 18.228], [8.79, 0.984, 22.068], [0.834, -0.237, 17.583], [2.125, 2.738, 21.593], [7.378, 6.237, 21.583], [7.075, 6.248, 19.464], [4.907, 6.128, 14.907], [2.168, 7.985, 23.55], [3.539, 7.983, 22.079], [8.434, 2.662, 17.843], [9.683, 7.823, 18.09], [4.98, 4.483, 23.601], [7.419, 7.984, 23.538], [5.864, 9.736, 17.858], [1.961, 9.812, 19.456], [9.811, 1.071, 18.32], [-0.274, 7.982, 23.598], [4.651, 2.733, 21.788], [10.172, 8.336, 16.024], [6.127, 9.732, 23.17], [8.791, 7.983, 22.068], [3.363, 9.83, 18.034], [6.03, 0.999, 19.651], [6.044, 8.025, 19.709], [4.651, 6.232, 21.787], [3.538, 4.483, 22.08], [2.125, 9.739, 21.594], [3.243, 4.516, 19.975], [0.731, 0.958, 19.777], [0.135, 9.987, 15.993], [3.64, 4.186, 10.305], [5.576, 3.516, 14.413], [9.518, 4.35, 15.964], [3.858, 4.252, 16.317], [0.473, 5.05, 14.257], [5.82, 2.839, 17.866], [9.523, 0.85, 16.025], [3.8, 2.363, 12.192], [8.179, 2.679, 15.569], [8.406, 6.24, 17.919], [3.042, 8.143, 14.074], [3.098, 5.986, 17.892], [10.27, 3.27, 11.188], [3.598, 6.086, 16.162], [1.282, -0.098, 14.628], [4.129, 2.788, 15.379], [1.272, 1.531, 13.869], [2.51, 2.626, 14.531], [10.371, 2.557, 13.747], [2.187, 6.195, 15.113]]}, "run_times": ["melt and quench of 2 cells with the learned potential PET-MAD, 64 runs (166 atoms): 2,904 to 7,029 s each on 4 vCPUs (AMD EPYC, Intel Xeon).", "r²SCAN relaxation, 128 runs (166 atoms): 100 to 1,535 s each on 16 vCPUs (AMD EPYC, Intel Xeon).", "HSE06 single point, 4 runs (166 atoms): 404 to 807 s each on 16 vCPUs (AMD EPYC, Intel Xeon)."]}